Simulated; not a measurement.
{"title": "Te (adatom) + Si (top layer) → Te (top layer) + Si (adatom), on Si(001)-2×1, strained by +3.0% in its plane, with its path", "sort": "an adatom's exchange into the top layer", "process": "epitaxy on Si from the vapour, or its doping, pretreatment or contamination", "equation": "Te (adatom) + Si (top layer) → Te (top layer) + Si (adatom)", "surface": "Si(001)-2×1, strained by +3.0% in its plane: rows of dimers, eight to a cell. It is clean. Before the step it holds one adatom, in the lowest place that was found outside the top layer. The displaced atom ends wherever the lowest path that was found leaves it, which needn't be its own lowest place.", "series": [{"series": "an adatom's exchange into the top layer, as the dopant changes (crystal: Si; face: (001)-2×1; cover: none; strain: strained by +3.0% in its plane)", "what_changes": "the dopant", "here": "Te"}, {"series": "an adatom's exchange into the top layer, as the strain changes (dopant: Te; crystal: Si; face: (001)-2×1; cover: none)", "what_changes": "the strain", "here": "strained by +3.0% in its plane"}], "method": {"slab": "The slab has 7 atomic layers, and was built, before its strain, at the bulk's r²SCAN+rVV10 lattice constants. Its lowest two layers are held, as is the underside's ending of H. The top's reconstruction and cover were chosen, and weren't tested against others. For this record DFT relaxed all but the 64 held atoms of the slab's 145 (Si₁₁₂H₃₂Te), in a periodic cell of 15.84 by 15.84 Å at 90° (2.51 nm²) that is 22.5 Å high.", "dft": "Plane-wave PAW DFT in our DFT code, with a cutoff of 510 eV (around which the plane waves fade out), the single k-point (0.25, 0.25), Gaussian smearing of 0.02 eV and a dipole correction. Structures were converged on r²SCAN+rVV10's own forces, to 0.03 eV/Å unless a doubt says otherwise, by our optimiser, in which a learned potential only chooses the next point. Each energy is then a single point with a search for lower electronic states, magnetic ones included. The values in HSE06-D3(BJ), rev-vdW-DF2 and RPBE are such single points on r²SCAN+rVV10's structures, and not those methods' own minima or saddles. RPBE has no dispersion term, so can put a state that dispersion binds, as it does a large adsorbed molecule, far too high.", "search": "Paths were searched with the potential PET-MAD (PET-MAD-S 1.6, learned from r²SCAN without spin), with D3(BJ) added. It relaxed 32 chains of images to 8 given ends, and found 32 paths, repeats included. 3 of the lowest paths were then tried in DFT. The record gives one that runs downhill from the gas if there is one, and otherwise the lowest, preferring those without side reactions. Each saddle has a negative curvature in DFT, and was followed down on both sides. A lower path, or another reaction altogether, may exist.", "zero_point_terms": "They are harmonic, from the vibrations of 5 atoms at and around the reacting bonds, with all the others held. Each is for r²SCAN+rVV10's own states, and needn't suit a method whose value is between others. ", "warnings": "The optimiser's points go through the program's interface for dynamics, which can warn of a trajectory's energy whenever the search jumps to an unrelated structure. A real change of electronic state at a given structure shows against its single point, and is then listed as a doubt."}, "known_errors": ["This sort of step hasn't been checked against measurements. Where 17 of our saddles' energies from the gas were set against experiments, mostly for small molecules on silicon and metals, r²SCAN+rVV10 was off by 0.38 eV on average (70% of their mean size), and too low in 16. On the same structures the error was 0.30 eV (55%) in rev-vdW-DF2, 0.28 eV (51%) in RPBE.", "In 94 random steps of this kind, a second search with two to four times the tries found a path more than 0.1 eV lower, or one with no barrier, in 6, where barriers averaged 1.0 eV. Six slower ones hadn't ended, and neither search can find a mechanism that wasn't among its routes.", "On our structures, mostly of non-metals, VASP's single points repeated 133 of r²SCAN+rVV10's barriers to 0.008 eV on average (1% of their mean size), and 159 reaction energies to 0.012 eV (1%). A finer k-mesh moved such values by under 0.01 eV on average (under 1%), and by 0.17 eV at most.", "Energies are electronic ones, extrapolated to no smearing, with no zero-point, thermal or entropy terms and no spin–orbit coupling. They hold for this slab and coverage, and the slab's size wasn't varied for this case."], "doubts": ["Some of these results are doubtful; see the notes after them."], "reacting_bonds": {"site_and_mechanism": "the Te adatom takes a top Si atom's place, and pushes it out onto the surface"}, "outcome": "Two saddles were found on the path.", "values": [{"quantity": "barrier", "definition": "The energy of saddle 2 less that of the path's start. It's the path's largest rise from a minimum to a later saddle. In HSE06-D3(BJ), rev-vdW-DF2 and RPBE, another of the path's saddles or minima gives a larger value, which is the one given.", "eV": {"r²SCAN+rVV10": 1.9, "HSE06-D3(BJ)": 1.88, "rev-vdW-DF2": 1.85, "RPBE": 2.08}, "agreement": "The slab's 3 methods with dispersion span 0.05 eV, or 3% of r²SCAN+rVV10's value.", "zero_point_term_to_add_eV": {"r²SCAN+rVV10": -0.04}}, {"quantity": "reverse barrier", "definition": "The energy of saddle 2 less that of the path's end. It's the largest such rise on the way back from the path's end.", "eV": {"r²SCAN+rVV10": 1.32, "HSE06-D3(BJ)": 1.3, "rev-vdW-DF2": 1.36, "RPBE": 1.41}, "agreement": "The slab's 3 methods with dispersion span 0.06 eV, or 5% of r²SCAN+rVV10's value.", "zero_point_term_to_add_eV": {"r²SCAN+rVV10": -0.02}}, {"quantity": "reaction energy", "definition": "The energy of the path's end less that of the surface before the step. It's negative where the step releases energy. The product is the minimum in which this path ends, and may not be the lowest.", "eV": {"r²SCAN+rVV10": 0.55, "HSE06-D3(BJ)": 0.58}, "zero_point_term_to_add_eV": {"r²SCAN+rVV10": -0.02}}, {"quantity": "reaction energy to the lowest product found", "definition": "The same equation's energy, to the lowest product of a separate search over sites and conformers, which a learned potential proposed and DFT relaxed. No path to that product was calculated. This case's series take this value. In it Si11 is bonded to Si10, Si6 and Si22; Te145 is bonded to Si27, Si23 and Si12.", "eV": {"r²SCAN+rVV10": 0.34, "HSE06-D3(BJ)": 0.41, "rev-vdW-DF2": 0.46, "RPBE": 0.62}, "agreement": "The slab's 3 methods with dispersion agree on the sign, and span 0.12 eV, or 35% of r²SCAN+rVV10's value. RPBE, without dispersion, has the same sign as r²SCAN+rVV10."}], "rate_constants": {"about": "log₁₀ of rates in s⁻¹ over one saddle at one site, by harmonic transition-state theory. Each takes its method's energies, and r²SCAN+rVV10's quantum vibrations of the atoms that the zero-point terms cover, with those under 50 cm⁻¹ raised to that. The spread is that of the methods with dispersion. It isn't the whole error, since tunnelling, other paths, anharmonic motion and the other atoms' entropy are left out. None is given where a barrier is too low for the theory, or from a molecule that the method binds by under 3kT. They haven't been checked against measurements, and aren't rates of growth or etching.", "tables": [{"of": "From the path's start over saddle 2. In HSE06-D3(BJ), rev-vdW-DF2 and RPBE another saddle or minimum gives a larger rise, so there the step is probably slower.", "rates": [{"celsius": 400, "log10_per_second": {"r²SCAN+rVV10": -1.2, "HSE06-D3(BJ)": 0.6, "rev-vdW-DF2": 4.2, "RPBE": 2.6}, "spread_in_decades": 5.4}, {"celsius": 600, "log10_per_second": {"r²SCAN+rVV10": 2.1, "HSE06-D3(BJ)": 3.4, "rev-vdW-DF2": 6.2, "RPBE": 5.0}, "spread_in_decades": 4.1}, {"celsius": 800, "log10_per_second": {"r²SCAN+rVV10": 4.1, "HSE06-D3(BJ)": 5.2, "rev-vdW-DF2": 7.5, "RPBE": 6.5}, "spread_in_decades": 3.4}, {"celsius": 1000, "log10_per_second": {"r²SCAN+rVV10": 5.5, "HSE06-D3(BJ)": 6.5, "rev-vdW-DF2": 8.4, "RPBE": 7.5}, "spread_in_decades": 2.9}]}, {"of": "Backwards from the path's end over saddle 2. ", "rates": [{"celsius": 400, "log10_per_second": {"r²SCAN+rVV10": 3.0, "HSE06-D3(BJ)": 3.2, "rev-vdW-DF2": 2.8, "RPBE": 2.4}, "spread_in_decades": 0.4}, {"celsius": 600, "log10_per_second": {"r²SCAN+rVV10": 5.3, "HSE06-D3(BJ)": 5.4, "rev-vdW-DF2": 5.1, "RPBE": 4.8}, "spread_in_decades": 0.3}, {"celsius": 800, "log10_per_second": {"r²SCAN+rVV10": 6.7, "HSE06-D3(BJ)": 6.8, "rev-vdW-DF2": 6.6, "RPBE": 6.3}, "spread_in_decades": 0.2}, {"celsius": 1000, "log10_per_second": {"r²SCAN+rVV10": 7.7, "HSE06-D3(BJ)": 7.8, "rev-vdW-DF2": 7.6, "RPBE": 7.4}, "spread_in_decades": 0.2}]}]}, "notes": ["Where two minima follow each other on the path, the saddle between them wasn't located. They can differ in conformation or in bonding.", "HSE06-D3(BJ)'s values are less sure, since the program warned of the path's start, saddle 1 and saddle 2 (dispersion reference change).", "rev-vdW-DF2's values are less sure, since the program warned of saddle 1 (unconfirmed state).", "In rev-vdW-DF2 the atoms' moments differ much from r²SCAN+rVV10's in saddle 1."], "states": {"about": "All of these are r²SCAN+rVV10's, unless a key names another method. An atom's number is its place in the cell, and a bonded neighbour is any atom within about 1.3 times the sum of the covalent radii, which at a saddle can be a mere contact. Energies count from the surface before the step, with any arriving gas far away. An imaginary wavenumber is from DFT's curvature along a direction that the optimiser's model gave, so its size is a lower limit. Bader's charges are left out where their basins were doubtful, and on a slab with covalent bonds between like atoms, where their signs can mislead. Löwdin's are on another scale, and are too positive by the electrons that their orbitals miss, as their mean shows. Atoms' moments are Hirshfeld's. A slab's gap and edges are those of the whole thin slab at its k-points, surface states and underside included, so they aren't the material's own. Those points omit Γ, so they can overstate even the slab's gap, and serve only to compare states. The dipole is the whole cell's, and is positive where its positive end is on top.", "in_order": [{"state": "the surface before the step", "is": "a minimum", "energy_eV": 0.0, "bonded_neighbours_Å": {"Si12": "Si11 2.34, Si28 2.37, Si24 2.37, Te145 2.51", "Te145": "Si12 2.51, Si11 2.54"}, "loewdin_charges_e": {"Si12": 0.11, "Te145": -0.01, "mean of all atoms": 0.04}, "gap_eV": {"r²SCAN+rVV10": 0.34, "HSE06-D3(BJ)": 0.69}, "band_edges_from_the_vacuum_eV": {"r²SCAN+rVV10": {"highest_filled": -5.18, "lowest_empty": -4.85}, "HSE06-D3(BJ)": {"highest_filled": -5.35, "lowest_empty": -4.66}}, "dipole_e_Å": -0.29}, {"state": "the path's start", "is": "a minimum", "energy_eV": -0.03, "bonded_neighbours_Å": {"Si12": "Si11 2.34, Si24 2.36, Si28 2.36, Te145 2.53", "Te145": "Si11 2.53, Si12 2.53"}, "loewdin_charges_e": {"Si12": 0.1, "Te145": -0.03, "mean of all atoms": 0.04}, "moments_muB": {"cell": 0.0, "Si7": -0.46, "Si8": 0.46, "Si16": 0.46, "Si15": -0.46}, "gap_eV": {"r²SCAN+rVV10": 0.48, "HSE06-D3(BJ)": 0.77}, "dipole_e_Å": -0.11}, {"state": "saddle 1", "is": "a saddle", "energy_eV": 0.85, "imaginary_wavenumber_per_cm": 96, "bonded_neighbours_Å": {"Si12": "Si11 2.32, Si28 2.34, Si24 2.39, Te145 2.59", "Te145": "Si12 2.59, Si16 2.88, Si11 2.94"}, "loewdin_charges_e": {"Si12": 0.1, "Te145": 0.06, "mean of all atoms": 0.04}, "moments_muB": {"cell": 0.0, "Si15": -0.5, "Si8": 0.44, "Si10": 0.42, "Si5": 0.42}, "gap_eV": {"r²SCAN+rVV10": 0.44, "HSE06-D3(BJ)": 0.67}, "dipole_e_Å": -0.1, "other_bonds_since_the_reactants": "Si16–Te145 formed"}, {"state": "intermediate 1", "is": "a minimum", "energy_eV": 0.4, "other_bonds_since_the_reactants": "Si16–Te145 formed, and Si11–Te145 parted"}, {"state": "intermediate 2", "is": "a minimum", "energy_eV": 0.42, "other_bonds_since_the_reactants": "Si16–Te145 formed, and Si11–Te145 parted"}, {"state": "saddle 2", "is": "a saddle", "energy_eV": 1.87, "imaginary_wavenumber_per_cm": 76, "bonded_neighbours_Å": {"Si12": "Si11 2.27, Si24 2.45, Si23 2.79, Te145 2.53", "Te145": "Si12 2.53, Si28 2.57, Si24 2.99"}, "loewdin_charges_e": {"Si12": 0.12, "Te145": 0.12, "mean of all atoms": 0.04}, "moments_muB": {"cell": 0.0, "Si3": 0.44, "Si5": -0.43, "Si4": -0.42, "Si6": 0.33}, "gap_eV": {"r²SCAN+rVV10": 0.26, "HSE06-D3(BJ)": 0.54}, "dipole_e_Å": -0.21, "other_bonds_since_the_reactants": "Si12–Si23, Si24–Te145 and Si28–Te145 formed, and Si11–Te145 and Si12–Si28 parted"}, {"state": "intermediate 3", "is": "a minimum", "energy_eV": 1.58, "other_bonds_since_the_reactants": "Si12–Si23, Si24–Te145 and Si28–Te145 formed, and Si11–Te145, Si12–Si24 and Si12–Si28 parted"}, {"state": "the path's end", "is": "a minimum", "energy_eV": 0.55, "bonded_neighbours_Å": {"Si12": "Si11 2.36, Si7 2.37, Si23 2.41", "Te145": "Si28 2.63, Si24 2.67, Si11 2.68"}, "loewdin_charges_e": {"Si12": -0.01, "Te145": 0.2, "mean of all atoms": 0.04}, "moments_muB": {"cell": 0.0, "Si3": 0.35, "Si4": -0.32}, "gap_eV": {"r²SCAN+rVV10": 0.21, "HSE06-D3(BJ)": 0.5}, "dipole_e_Å": -0.28, "other_bonds_since_the_reactants": "Si7–Si12, Si12–Si23, Si24–Te145 and Si28–Te145 formed, and Si12–Si24, Si12–Si28 and Si12–Te145 parted"}]}, "structures": {"about": "Positions in Å of the reacting groups and the atoms that hold them, with the vacuum along +z. The slab is periodic in its plane, so two bonded atoms may be printed a cell apart. The minima and saddles are r²SCAN+rVV10's.", "the path's start": "Si7 8.74 3.95 14.68; Si11 8.73 7.92 14.63; Si12 11.07 7.92 14.63; Si16 11.05 11.88 14.68; Si23 8.03 5.92 13.59; Si24 11.76 5.92 13.59; Si28 11.77 9.92 13.59; Te145 9.90 7.92 16.88", "saddle 1": "Si7 8.75 3.95 14.64; Si11 8.75 8.02 14.67; Si12 11.06 8.05 14.53; Si16 11.02 11.64 14.81; Si23 8.01 5.96 13.67; Si24 11.80 5.94 13.68; Si28 11.76 9.94 13.35; Te145 10.42 9.47 16.60", "saddle 2": "Si7 9.01 4.03 14.36; Si11 8.03 7.92 15.09; Si12 10.13 7.06 15.01; Si16 11.19 11.95 14.98; Si23 7.94 6.01 13.62; Si24 11.65 5.67 13.70; Si28 11.85 10.17 13.57; Te145 12.38 8.19 15.13", "the path's end": "Si7 8.94 4.15 14.78; Si11 8.68 7.71 14.85; Si12 7.58 5.82 15.75; Si16 11.18 11.88 14.91; Si23 7.96 5.95 13.37; Si24 11.78 5.71 13.53; Si28 11.76 10.03 13.55; Te145 11.34 7.88 15.02"}, "notes_on_the_results": {"doubts": ["In at least one state a bare dimer is flat, with opposed spins, where the clean face's are buckled. ", "The program warned of the lowest product in HSE06-D3(BJ) (dispersion reference change).", "The program warned of the electronic state or energy of saddle 1 (changed order).", "The single point of intermediate 2 has a force of 0.12 eV/Å, where the run that made its structure had 0.03.", "The program warned of the electronic state or energy of intermediate 2 (changed order)."]}, "run_times": ["relaxations with the learned potential PET-MAD and D3(BJ), 5 runs (145 atoms): 57 to 338 s each on 8 vCPUs (AMD EPYC, Intel Xeon).", "r²SCAN+rVV10 relaxation in our DFT code, with the learned potential PET-MAD choosing the steps, 7 runs (145 atoms): 96 to 1,110 s each on 16 vCPUs (AMD EPYC).", "r²SCAN+rVV10 single point in our DFT code, with a search for lower electronic states, 29 runs (145 atoms): 175 to 1,657 s each on 16 vCPUs (AMD EPYC, AMD EPYC 9755, Intel Xeon).", "search for the step's paths with the learned potential PET-MAD and D3(BJ) (145 atoms): 4,359 s on 16 vCPUs (Intel Xeon).", "r²SCAN+rVV10 search for saddles and their ends in our DFT code, with the learned potential PET-MAD choosing the steps, 2 runs (145 atoms): 5,428 to 20,543 s each on 16 vCPUs (AMD EPYC, Intel Xeon).", "rev-vdW-DF2 single point in our DFT code, with a search for lower electronic states, 2 runs (145 atoms): 88 to 394 s each on 16 vCPUs (AMD EPYC, Intel Xeon).", "RPBE single point in our DFT code, with a search for lower electronic states, 2 runs (145 atoms): 136 to 174 s each on 16 vCPUs (AMD EPYC, Intel Xeon).", "HSE06-D3(BJ) single point in our DFT code, with a search for lower electronic states, 2 runs (145 atoms): 671 to 693 s each on 16 vCPUs (AMD EPYC).", "rev-vdW-DF2 single points on 4 structures in our DFT code, with a search for lower electronic states (145 atoms): 1,840 s on 16 vCPUs (Intel Xeon).", "RPBE single points on 4 structures in our DFT code, with a search for lower electronic states (145 atoms): 2,290 s on 16 vCPUs (AMD EPYC 9755).", "HSE06-D3(BJ) single points on 4 structures in our DFT code, with a search for lower electronic states (145 atoms): 9,357 s on 16 vCPUs (Intel Xeon Platinum 8488C).", "r²SCAN+rVV10 force constants by finite differences in our DFT code, 5 runs (145 atoms): 405 to 4,912 s each on 16 vCPUs (AMD EPYC, Intel Xeon)."]}